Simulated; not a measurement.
{"formula": "Sr4IrIn", "space_group": "C2/c", "property": "Mössbauer parameters", "of": {"nucleus": "193Ir"}, "method": {"name": "r²SCAN", "program": "dft", "known_error": "These runs use's own PAW data, which differ from the ground state's."}, "notes": ["Spin–orbit coupling is left out, which can move the gradients at and beside Ir and In. In our tests it moved some heavy elements' by next to nothing, and Bi's in Bi₂Se₃ by over half."], "values": {"sites": {"Ir": {"isomer_shift_mm_per_s": 1.66, "quadrupole_splitting_mm_per_s": -4.62, "Vzz_1e21_V_per_m2": -29.8, "asymmetry": 0.16, "Vzz_axis": "along c (towards a neighbouring Ir)"}}}, "structure": {"cell": {"a": 9.45, "b": 14.4, "c": 6.557, "beta": 108.85}, "sites": [["Sr", "8f", 0.1098, 0.1642, 0.051], ["Sr", "8f", 0.2145, 0.4277, 0.3743], ["Ir", "4e", 0, 0.0009, 0.25], ["In", "4e", 0, 0.6332, 0.25]], "relaxed_in": "r²SCAN", "starting_structure": "a calculated one from the Alexandria database"}, "ground_state": {"method": "r²SCAN", "program": "dft", "energy_above_hull_meV_per_atom": 40, "magnetic_order": "none"}, "notes_on_the_results": {"notes": ["The parameters are for atoms at rest. Velocities are for the γ ray of 73 keV. The splitting has the sign of eQVzz, for the ground level's tabulated quadrupole moment Q of +751 mb (Stone, IAEA, INDC(NDS)-0833, 2021).", "By Löwdin's projections in the DFT code, Ir's d orbitals hold 8.31 electrons, and dxy + dx²−y² − (dxz + dyz)/2 − dz² is +0.12, with z along the axis of Vzz. These counts move charge from anions to cations, so they compare only between sites with like neighbours, and to about 0.03 electron. A positive imbalance makes Vzz more positive, but uneven p orbitals, which aren't counted, often outweigh it.", "The isomer shift is against Ir metal, from the density at the nucleus by a straight line that is fitted to the measured shifts of 7 sites. So few sites make the known error itself unsure, and five of them are complex ions, which we calculated in salts of our own choice."]}, "run_times": {"this_property": ["r²SCAN single point with electric field gradients (12 atoms, 480 k-points): 2.2 min on 4 vCPUs (Intel Xeon).", "r²SCAN single point with electric field gradients on a coarser k-mesh as a check (12 atoms, 216 k-points): 56 s on 4 vCPUs (Intel Xeon).", "r²SCAN single point (12 atoms, 216 k-points): 28 s on 16 vCPUs (AMD EPYC).", "Together these used 20 vCPU-minutes."]}}